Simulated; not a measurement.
{"formula": "La3AgGa", "space_group": "Cmcm", "property": "electric field gradients and quadrupole couplings", "method": {"name": "r²SCAN", "program": "dft", "known_error": "In our tests on 74 crystals, none a known magnet or with a U, 83 quadrupole couplings lay typically 10% from the measured ones, but small ones can be far off, and in four salts with nearly degenerate d orbitals Fe's Mössbauer splittings were mostly 1.6 to 3 times too large."}, "notes": ["The gradients are for atoms at rest. Vzz is the tensor's principal value of largest size. A coupling is the size of eQVzz/h, for the isotope's tabulated quadrupole moment Q (Stone, IAEA, INDC(NDS)-0833, 2021). A site's number counts its element's sites in the structure's order.", "At La1, La2, La3 and Ag, a coarser mesh of k-points may change the gradient by up to a quarter, or by 0.04 × 10²¹ V/m² where it is small.", "The gradients are those of the magnetic state, whose order, uneven filling of the orbitals or slight distortion can give a site a gradient or an asymmetry that the structure's symmetry forbids. Where it makes a site's atoms differ, the largest is given. An NQR line leaves out the hyperfine field of that order, which would split it.", "The remaining notes are on the crystal's structure and ground state.", "r²SCAN can give a metal moments that are too large, or that the real one lacks, and can choose the wrong order."], "caution": "The crystal's structure or ground state is in some doubt; see the notes after the results.", "structure": {"cell": {"a": 5.444, "b": 20.122, "c": 5.424}, "sites": [["La", "4c", 0, 0.0651, 0.25], ["La", "4c", 0, 0.2494, 0.25], ["La", "4c", 0, 0.4321, 0.25], ["Ag", "4c", 0, 0.6529, 0.25], ["Ga", "4c", 0, 0.845, 0.25]], "relaxed_in": "r²SCAN", "starting_structure": "a calculated one from the Alexandria database"}, "values": {"sites": {"La1": {"Vzz_1e21_V_per_m2": 4.4, "asymmetry": 0.29, "isotope": "139La", "quadrupole_coupling_size_MHz": 21.9, "highest_NQR_line_MHz": 4.66}, "La2": {"Vzz_1e21_V_per_m2": 3.81, "asymmetry": 0.1, "isotope": "139La", "quadrupole_coupling_size_MHz": 19.0, "highest_NQR_line_MHz": 4.06}, "La3": {"Vzz_1e21_V_per_m2": 4.0, "asymmetry": 0.47, "isotope": "139La", "quadrupole_coupling_size_MHz": 19.9, "highest_NQR_line_MHz": 4.17}, "Ag": {"Vzz_1e21_V_per_m2": -2.24, "asymmetry": 0.39}, "Ga": {"Vzz_1e21_V_per_m2": -0.59, "asymmetry": 0.4, "Vzz_axis": "along b", "isotope": "69Ga", "quadrupole_coupling_size_MHz": 2.43, "highest_NQR_line_MHz": 1.25}}}, "ground_state": {"method": "r²SCAN", "program": "dft", "energy_above_hull_meV_per_atom": 45, "magnetic_order": "ferromagnetic", "kind_of_order_is_decided_in_this_method": false}, "notes_on_the_results": {"notes": ["By Löwdin's projections, Ga's p orbital along the axis of Vzz holds 0.83 electrons, and the two across it 0.79 each on average. These counts move charge from anions to cations, so they compare only between sites with like neighbours, and to about 0.03 electron. In our tests an imbalance of under 0.2 electron followed the gradient poorly.", "The remaining notes are on the crystal's structure and ground state.", "The magnetic order is undecided, since the lowest states are too close to rank with confidence."]}, "run_times": {"this_property": ["r²SCAN single point with electric field gradients, 2 runs (10 atoms, spin-polarised): 83 s (720 k-points) and 3.0 min (1,350 k-points) on 16 vCPUs (AMD EPYC).", "r²SCAN single point (10 atoms, 384 k-points, spin-polarised): 64 s on 16 vCPUs (AMD EPYC).", "Together these used 86 vCPU-minutes."]}}